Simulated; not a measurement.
{"formula": "CsPbCl3", "space_group": "Pm-3m", "property": "relaxed structure and ground state", "method": {"name": "vdW-DF-cx", "program": "VASP 6.6.1", "in_general": "The crystal is relaxed with density functional theory in VASP, a plane-wave PAW code, using vdW-DF-cx, a nonlocal van der Waals functional, with spin. DFT starts from a learned potential's guess (PET-MAD or PET-OMat) where that lies near the starting structure, and from the starting structure too where the guess goes far. A few collinear magnetic orders are tried wherever a moment survives, and the relaxation keeps the starting symmetry unless such an order lowers it. All this is at 0 K, for perfectly ordered crystals, without zero-point energy, spin–orbit coupling or a Hubbard U. VASP gives the energies, forces and stresses, and our own optimiser moves the atoms and the cell, with the stress corrected for the finite cutoff.", "caveats": ["Spin–orbit coupling, which is left out, may narrow this gap. In our tests on 186 insulators with lead, pooled over methods from PBE and r²SCAN to hybrids and G₀W₀, it took 0.3 eV off the gap in the median, and up to 1.4."]}, "structure": {"cell": {"a": 5.642}, "sites": [["Cs", "1a", 0, 0, 0], ["Pb", "1b", 0.5, 0.5, 0.5], ["Cl", "3c", 0, 0.5, 0.5]], "relaxed_in": "vdW-DF-cx", "starting_structure": "a calculated one from the Materials Project", "before_relaxation": {"space_group": "Pm-3m", "cell": {"a": 5.68}, "sites": [["Cs", "1a", 0, 0, 0], ["Pb", "1b", 0.5, 0.5, 0.5], ["Cl", "3c", 0, 0.5, 0.5]]}}, "values": {"volume_Å3_per_atom": 35.91, "density_g_per_cm3": 4.13, "formation_energy_eV_per_atom": -1.654, "band_gap_eV": 2.01, "least_direct_gap_eV": 2.01, "magnetic_order": "none"}, "notes_on_the_results": {"notes": ["Relaxed CsPbCl₃: space group Pm-3m, 5 atoms in the primitive cell, 35.91 Å³ per atom, 4.13 g/cm³", "Neighbours: Cs has 12 Cl at 3.99 Å [CsCl₁₂ cuboctahedron]. Pb has 6 Cl at 2.82 Å [PbCl₆ octahedron]. Cl has 2 Pb at 2.82 Å (180° apart) and 4 Cs at 3.99 Å.", "Formation energy: −1.654 eV per atom, from bcc Cs (space group Im-3m), fcc Pb (space group Fm-3m) and Cl₂ molecules.", "Magnetism: no moments survive from a start with parallel spins.", "Band gap (vdW-DF-cx): 2.01 eV, direct, at R. Spin–orbit coupling, which is left out, may narrow this gap. In our tests on 186 insulators with lead, pooled over methods from PBE and r²SCAN to hybrids and G₀W₀, it took 0.3 eV off the gap in the median, and up to 1.4."]}, "run_times": {"this_calculation": ["VASP, vdW-DF-cx single point (5 atoms, 32 k-points, spin-polarised, light settings): 36 s on 16 vCPUs (AMD EPYC).", "The learned potential PET-OMat, finite-difference Hessian to precondition DFT's relaxation, 2 runs (5 atoms): 9 to 10 s each on 4 vCPUs (AMD EPYC).", "VASP, vdW-DF-cx relaxation, 2 runs (5 atoms, 3 steps): 53 s (32 k-points) and 67 s (108 k-points) on 16 vCPUs (AMD EPYC).", "VASP, vdW-DF-cx single point with band energies (5 atoms, 54 k-points, bands at 48 k-points): 35 s on 16 vCPUs (AMD EPYC).", "Together these used 52 vCPU-minutes."]}}